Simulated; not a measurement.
{"formula": "Pb3SnTe4", "space_group": "Pmn2_1", "property": "pair of antisites", "of": {"defect": "two of Pb, Sn and Te on each other's sites", "charge": 0}, "method": {"name": "r²SCAN+rVV10 supercell, relaxed in a fixed cell", "program": "dft", "known_error": "It wasn't checked against measurement; in our tests larger cells changed it by up to 0.52 eV, and may change it by more where the two atoms aren't neighbours or leave their sites."}, "notes": ["Only the neutral defect was calculated, though in a crystal with a gap a charged one may cost less.", "An element's sites are numbered in the order in which the structure lists them.", "The values leave out spin–orbit coupling.", "The remaining notes are on the crystal's structure and ground state.", "The ground state's two gaps alone don't show whether spin–orbit coupling has inverted the bands.", "Without spin–orbit coupling, the gap in r²SCAN+rVV10 of a compound of Pb, Bi or Po can be far wider than the real one, as it is in PbTe and Bi₂Te₃.", "With spin–orbit coupling a gap in r²SCAN+rVV10 is usually too narrow, unless the bands are inverted, so it needn't be nearer the real one than the gap without."], "caution": "The crystal's structure or ground state is in some doubt; see the notes after the results.", "structure": {"cell": {"a": 8.939, "b": 10.896, "c": 6.515}, "sites": [["Pb", "2a", 0, 0.1804, 0], ["Pb", "4b", 0.2262, 0.6602, 0.0023], ["Sn", "2a", 0, 0.8448, 0.514], ["Te", "2a", 0, 0.1789, 0.4941], ["Te", "2a", 0, 0.8781, 0.9784], ["Te", "4b", 0.2256, 0.6465, 0.493]], "relaxed_in": "r²SCAN+rVV10", "starting_structure": "a calculated one from the Alexandria database"}, "values": {"energy_to_exchange_two_nearby_atoms_eV": null}, "ground_state": {"method": "r²SCAN+rVV10", "program": "dft", "energy_above_hull_meV_per_atom": 155, "magnetic_order": "none"}, "notes_on_the_results": {"notes": ["Its energy isn't settled. Of the 42 atoms over 5.2 Å away, it moves 42 by more than the 0.5 Å that is allowed. The largest such move is Pb's 1.35 Å, so the supercell may be too small for it, or the crystal unstable. The crystal itself has a lower form, into which the defect lets it relax. With both atoms back on their own sites, the supercell of 64 atoms relaxes to 48 meV per atom under the crystal, or 3.07 eV in all. There Pb has moved furthest, by 1.52 Å, and to within 0.1 Å the space group is P1. A pair that lies 2.33 eV above the cheapest fails a check. Of the 38 atoms over 5.2 Å away, it moves 38 by more than the 0.5 Å that is allowed. The largest such move is Pb's 1.40 Å, so the supercell may be too small for it, or the crystal unstable. The crystal itself has a lower form, into which the defect lets it relax. With both atoms back on their own sites, the supercell of 64 atoms relaxes to 50 meV per atom under the crystal, or 3.18 eV in all. There Pb has moved furthest, by 1.35 Å, and to within 0.1 Å the space group is P2_1. In a supercell of 64 atoms that repeats every 14.1 Å, the calculation gave −0.13 eV for the exchange of Pb2–Sn (4.39 Å). The swap is set against the supercell relaxed without it, which lies 3.07 eV under the undistorted crystal. A lone swap's energy in this crystal may be very different, so nothing here counts as a value. A learned potential (PET-OMat) gave DFT its first guess. Pb2–Te1 (3.01 Å) doesn't count, since on relaxing one of the two atoms goes back to its own site.", "The remaining notes are on the crystal's structure and ground state.", "Another structure of this formula, one from the Materials Project in space group P4/mmm, lies 151 meV per atom below the crystal."]}, "run_times": {"this_property": ["The learned potential PET-OMat, relaxations of a supercell with an antisite pair, 2 runs (64 atoms): 61 s (17 defect positions) and 2.0 min (20 defect positions) on 16 vCPUs (AMD EPYC).", "r²SCAN+rVV10 relaxation in a fixed cell, 13 runs (64 atoms, 9 k-points): from 60 s (5 steps) to 14 min (25 steps) on 16 vCPUs, summing to 61 min.", "r²SCAN+rVV10 single point, 29 runs: from 23 s (16 atoms, 108 k-points) to 4.0 min (64 atoms, 9 k-points, spin-polarised) on 16 vCPUs, summing to 63 min.", "r²SCAN+rVV10 single point (16 atoms, 36 k-points): 29 s on 4 vCPUs (AMD EPYC).", "Together these used 34 vCPU-hours.", "Its runs, timed or not, include those on the perfect crystal."]}}